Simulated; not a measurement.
{"formula": "Nb2RuB2", "space_group": "P4/mbm", "property": "optical response and colour of a metal", "method": {"name": "r²SCAN", "program": "dft", "known_error": "In our tests on 21 metals, its reflectance near 633 nm missed the measured one by 4 percentage points in the median, but by 19 to 28 in copper, TiN and AuAl₂, and in an earlier test by 38 in VN."}, "notes": ["The spectrum is that of independent particles, without local fields or spin–orbit coupling. The free electrons' damping isn't calculated, but taken as 0.1 eV. The transitions between bands are smeared by 0.1 eV, and their lifetimes, which would smooth peaks and dips, are left out.", "A reflectance is a flat surface's at normal incidence, and the colour is that of its mirror reflection in daylight. They and ε are means over polarisations. The film is free-standing and has that mean ε, and the sunlight is AM1.5G. The sphere is far smaller than the wavelength, and a value for a range is a mean over photon energy. The dip is the lowest clear local minimum from 390 to 750 nm, and its place is only rough.", "The lowest plasmon is taken as the first energy at which ε₁ rises through zero with an ε₂ under 2, or under 5 if that zero is sharp. The strongest peak of energy loss can lie far higher. Over 8 eV ε₁ often grazes zero, so the plasmon can be many eV wide, and another zero could have counted. Its energy hasn't been tested against measurement."], "structure": {"cell": {"a": 5.859, "c": 3.454}, "sites": [["Nb", "4g", 0.1765, 0.6765, 0], ["Ru", "2b", 0, 0, 0.5], ["B", "4h", 0.3865, 0.8865, 0.5]], "relaxed_in": "r²SCAN", "starting_structure": "a calculated one from the Alexandria database"}, "values": {"unscreened_plasma_energy_of_free_electrons_eV": 4.37, "least_unscreened_plasma_energy_over_polarisations_eV": 4.0, "polarisation_of_plasmon_and_onset": "along c", "lowest_plasmon_eV": 22.89, "interband_onset_eV": null, "reflectance_percent": {"450 nm": 50, "550 nm": 53, "633 nm": 58, "650 nm": 58}, "permittivity_at_633_nm": {"ε1": 2.7, "ε2": 24}, "dip_in_reflectance": {"wavelength_nm": 510, "reflectance_percent": 48}, "interband_ε2": {"0.5 eV": 70, "0.75 eV": 68, "1 eV": 37, "1.25 eV": 34, "1.5 eV": 31, "2 eV": 23, "3 eV": 22, "5 eV": 13}, "colour_CIELAB": {"L*": 78, "a*": 4, "b*": 3, "C*": 5}, "sunlight_absorbed_by_an_opaque_piece_percent": 40, "daylight_through_a_10_nm_film_percent": 20, "width_of_hyperbolic_range_eV": 0.0, "absorption_of_a_small_sphere_in_water_um2_per_um3": {"400 to 700 nm": 11, "700 to 1350 nm": 4.3}, "mean_interband_ε2_from_800_to_2500_nm": 46}, "ground_state": {"method": "r²SCAN", "program": "dft", "energy_above_hull_meV_per_atom": 44, "magnetic_order": "none"}, "notes_on_the_results": {"notes": ["The free electrons' plasma energy is 4.37 eV (4.0 across c and 5.0 along c). The plasmon is given for light polarised along c, where the crystal conducts best. That polarisation's ε₁ first rises through zero at 2.34 eV, but with an ε₂ of 9.3 that is too damped to count as a plasmon. The lowest zero that is sharp, or has little loss, is the plasmon at 22.89 eV.", "For light polarised along c, the ε₂ of the transitions between bands is already over 1 at 0.3 eV, the lowest energy that is looked at, so no onset is given. A clear window, in which it stays under 1 just above the plasmon, is looked for only where the plasmon lies under 5 eV.", "At 633 nm, by axis, ε is 8.2 + 28i across c and −8.1 + 17i along c. Depending on the polarisation, it reflects 55% across c and 62% along c, a contrast of 7 points.", "Between 0.5 and 5 eV, a small sphere of it in water absorbs with its most prominent peak at 2.32 eV, where its cross-section for each volume is 14 μm² per μm³ and ε is −0.59 + 9.4i for the polarisation that absorbs most. By 5 eV that cross-section has risen further, to 42. The sphere's plasmon needs ε₁ near −3.5 and a small ε₂.", "From 1.12 eV to 2.33 eV, ε₁ is negative for one polarisation and positive for another, and that is the widest of several such stretches. But to count as hyperbolic it has to be larger in size than ε₂ in both, and no such range is 0.05 eV wide. Within that stretch it comes nearest at 1.80 eV, where ε is 9.6 + 26i across c and −9.8 + 20i along c."]}, "run_times": {"this_property": ["r²SCAN single point with independent-particle optics (10 atoms, 504 k-points, 252-point k-mesh for the optics, 119 bands, k·p interpolation between the k-points): 3.3 min on 4 vCPUs (Intel Xeon)."]}}